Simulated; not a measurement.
{"formula": "VSe2", "space_group": "P-3m1", "property": "the optical frequencies, with the atoms that move in each", "method": {"name": "lattice dynamics at Γ, starting from the crystal as relaxed in PBE+D3", "program": "our DFT code", "run_in": "PBE+D3", "as_run": ["Our DFT code calculated the vibrations at Γ by perturbation theory in PBE+D3, for the relaxed crystal, in its magnetic order."], "in_general": "The harmonic frequencies at the zone centre of the primitive cell are calculated in the ground state's own method and magnetic order, for a metal or an insulator. They leave out the longitudinal shift, anharmonicity and the rest of the zone, so they can't show that a crystal is stable. Against 15 or more crystals' measurements, r²SCAN's and HSE06's highest frequency was typically 2 or 3% off, more if soft. Our DFT code gives the force constants, or VASP the forces on displaced atoms, from which our own scripts take them. The scripts impose the crystal's symmetry and the acoustic sum rule, and find the modes.", "caveats": ["The ground state's runs didn't search the filling of the open d or f shell, so a state of lower energy, perhaps with a gap, may have been missed."]}, "notes": ["Our DFT code calculated the vibrations at Γ by perturbation theory in PBE+D3, for the relaxed crystal, in its magnetic order."], "values": {"lowest_optical_vibration_at_Γ_in_cm⁻¹": 149, "highest_vibration_at_Γ_without_the_longitudinal_shift_in_cm⁻¹": 355}, "structure": {"cell": {"a": 3.296, "c": 5.992}, "sites": [["V", "1a", 0, 0, 0], ["Se", "2d", "1/3", "2/3", 0.2625]], "relaxed_in": "PBE+D3", "starting_structure": "a calculated one from the Materials Project"}, "notes_on_the_results": {"notes": ["Optical vibrations at Γ in cm⁻¹, each with the element that has the largest share of its kinetic energy: 149 (×2, 100% Se), 214 (×2, 76% V), 222 (100% Se), 355 (76% V).", "Each element's frequency in cm⁻¹, if one of its atoms moved in every primitive cell, all in step, with the other atoms held, as a root mean square over sites and directions: V 234 and Se 156. That leaves out the forces between an atom and its own copies, the nearest 3.3 Å away, so an atom that moved alone could be far faster. The root mean square of all the frequencies at Γ, with the three acoustic ones as zero, is 186 cm⁻¹."]}, "run_times": {"this_calculation": ["Our DFT code, PBE+D3 DFPT Γ-point phonons with their ground state (6 atoms, 972 k-points, spin-polarised): 2.9 min on 16 vCPUs (AMD EPYC)."]}}